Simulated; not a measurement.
{"formula": "ScZrTe3", "space_group": "C2/m", "property": "plasma frequency and Fermi velocity", "method": {"name": "r²SCAN+rVV10", "program": "The DFT code and BoltzTraP2 26.3.1", "known_error": "In our tests on 28 metals, its plasma frequencies missed the measured ones by 13% in the median and were mostly too high, most of all in the magnets Fe and FeSn, at 1.7 and 2.6 times the measured."}, "notes": ["BoltzTraP2 interpolated the bands from 1567 irreducible k-points. The sums over the Fermi surface are at 300 K, without spin–orbit coupling. The plasma frequency is Drude's, unscreened. All electrons are taken to have one mean free path λ, which isn't calculated. Correlations that make electrons heavier are left out."], "values": {"plasma_frequency_eV": 3.03, "rms_fermi_velocity_1e5_m_per_s": 4.54, "resistivity_times_mean_free_path_1e-16_ohm_m2": 25.2, "lowest_plasma_frequency_eV": 2.21, "highest_plasma_frequency_eV": 3.49, "resistivity_times_mean_free_path_along_best_axis_1e-16_ohm_m2": 18.5, "resistivity_times_mean_free_path_along_worst_axis_1e-16_ohm_m2": 43.2}, "structure": {"cell": {"a": 7.049, "b": 12.272, "c": 7.079, "beta": 110.31}, "sites": [["Sc", "4g", 0, 0.1696, 0], ["Zr", "4h", 0, 0.3337, 0.5], ["Te", "4i", 0.2469, 0, 0.2483], ["Te", "8j", 0.249, 0.1594, 0.7496]], "relaxed_in": "r²SCAN+rVV10", "starting_structure": "a calculated one from the Alexandria database"}, "ground_state": {"method": "r²SCAN+rVV10", "program": "dft", "energy_above_hull_meV_per_atom": 76, "magnetic_order": "none"}, "notes_on_the_results": {"notes": ["The plasma frequency is 3.49 eV at 9° from [101], 3.24 at 9° from [10−1] and 2.21 along b, with a root mean square of 3.03. On their own k-mesh, these sums have 0.49 states per eV and atom at the Fermi level.", "The resistivity times λ is 18.5 × 10⁻¹⁶ Ω m² at 5° from [101], 23.7 at 4° from [10−1] and 43.2 along b, with a harmonic mean of 25.2."]}, "run_times": {"this_property": ["r²SCAN+rVV10 single point with band energies, 7 runs (10 atoms, 180 k-points): from 22 s (bands at 222 k-points) to 89 s (bands at 1,567 k-points) on 16 vCPUs (Intel Xeon), summing to 4.7 min.", "BoltzTraP2, band interpolation and Boltzmann transport, 4 runs (10 atoms, 4 bands): from 3 s (88 irreducible k-points) to 10 s (1,567 irreducible k-points) on 4 vCPUs (AMD EPYC), summing to 19 s.", "Together these used 76 vCPU-minutes."]}}